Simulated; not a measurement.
{"formula": "UGeS", "space_group": "P4/nmm", "property": "electric field gradients and quadrupole couplings", "method": {"name": "r²SCAN", "program": "dft", "known_error": "In our tests on 74 crystals, none a known magnet or with a U, 83 quadrupole couplings lay typically 10% from the measured ones, but small ones can be far off, and in four salts with nearly degenerate d orbitals Fe's Mössbauer splittings were mostly 1.6 to 3 times too large."}, "notes": ["The gradients are for atoms at rest. Vzz is the tensor's principal value of largest size. A coupling is the size of eQVzz/h, for the isotope's tabulated quadrupole moment Q (Stone, IAEA, INDC(NDS)-0833, 2021).", "Spin–orbit coupling is left out, which can move the gradients at and beside U. In our tests it moved some heavy elements' by next to nothing, and Bi's in Bi₂Se₃ by over half.", "The gradients are those of the magnetic state, whose order, uneven filling of the orbitals or slight distortion can give a site a gradient or an asymmetry that the structure's symmetry forbids. Where it makes a site's atoms differ, the largest is given. An NQR line leaves out the hyperfine field of that order, which would split it.", "The remaining notes are on the crystal's structure and ground state.", "A partly filled 5f shell has several states in r²SCAN, and a calculation can end in one that is up to 0.1 eV per atom above the lowest, with another gap and another ranking of the magnetic orders. In our tests, r²SCAN's volumes for metals with moments on uranium ran from 4% too small to 7% too large.", "DFT can miss strong correlation in the 5f bands of uranium, so the real states at the Fermi level may be quite different.", "r²SCAN can give a metal moments that are too large, or that the real one lacks, and can choose the wrong order."], "caution": "Some of these results are doubtful; see the notes after them.", "values": {"sites": {"U": {"Vzz_1e21_V_per_m2": null}, "Ge": {"Vzz_1e21_V_per_m2": -21.3, "asymmetry": 0.0, "isotope": "73Ge", "quadrupole_coupling_size_MHz": 101, "highest_NQR_line_MHz": 16.8}, "S": {"Vzz_1e21_V_per_m2": -0.93, "asymmetry": 0.0, "Vzz_axis": "along c (towards a neighbouring U)", "isotope": "33S", "quadrupole_coupling_size_MHz": 1.56, "highest_NQR_line_MHz": 0.78}}}, "structure": {"origin_choice": 2, "cell": {"a": 3.852, "c": 8.551}, "sites": [["U", "2c", 0.25, 0.25, 0.2881], ["Ge", "2a", 0.75, 0.25, 0], ["S", "2c", 0.25, 0.25, 0.6288]], "relaxed_in": "r²SCAN", "starting_structure": "a calculated one from the Materials Project"}, "ground_state": {"method": "r²SCAN", "program": "dft", "energy_above_hull_meV_per_atom": 0, "magnetic_order": "antiferromagnetic"}, "notes_on_the_results": {"notes": ["In 10²¹ V/m², Vzz comes out as +11.4 (asymmetry 0.00) at U. That isn't given as a value, since the f shell may be partly filled, and this calculation can't be relied on for which of its orbitals are filled.", "By Löwdin's projections, S's p orbital along the axis of Vzz holds 1.51 electrons, and the two across it 1.48 each on average. These counts move charge from anions to cations, so they compare only between sites with like neighbours, and to about 0.03 electron. In our tests an imbalance of under 0.2 electron followed the gradient poorly.", "At Ge, a coarser mesh of k-points may change the gradient by up to a quarter, or by 0.04 × 10²¹ V/m² where it is small.", "The remaining notes are on the crystal's structure and ground state.", "The ground state's moments on uranium are the spins alone, without the orbital moments that spin–orbit coupling brings. The real moments on uranium, and their order, may be quite different, and in many such metals they vanish."]}, "run_times": {"this_property": ["r²SCAN single point with electric field gradients, 2 runs (12 atoms, spin-polarised): 49 s (324 k-points) and 73 s (864 k-points) on 16 vCPUs (AMD EPYC).", "r²SCAN single point (12 atoms, 324 k-points, spin-polarised): 56 s on 16 vCPUs (AMD EPYC).", "Together these used 47 vCPU-minutes."]}}